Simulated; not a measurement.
{"formula": "Tm2Te3", "space_group": "Fddd", "property": "band gap", "method": {"name": "HSE06, without phonons or spin–orbit coupling, but for the values that name the coupling", "program": "our DFT code", "known_error": "In our tests on six semiconductors with 4f electrons in the core, HSE06's gap was narrower than the measured one, mostly an edge of absorption, by 0.35 eV on average and by up to 0.6."}, "notes": ["Real 4f levels can lie within the gap, and absorb light below it.", "The remaining notes are on the crystal's structure and ground state.", "Tm is calculated as trivalent, with its 4f electrons held in the core, so their moment and levels are left out. Its PAW file is pslibrary's, regenerated with an added f projector that was set by agreement with VASP.", "Tm's empty 4f level may really lie below the conduction band, and narrow the gap.", "The ground state's values with spin–orbit coupling are our DFT code's without it, plus the changes that VASP finds in r²SCAN, since our DFT code can't add it with our PAW files that hold 4f electrons in the core."], "caution": "The crystal's structure or ground state is in some doubt; see the notes after the results.", "values": {"band_gap_eV": 1.09, "gap_type": "direct", "valence_top_at": "Γ", "conduction_bottom_at": "Γ", "least_direct_gap_eV": 1.09, "band_gap_with_spin_orbit_eV": 0.76, "least_direct_gap_with_spin_orbit_eV": 0.76}, "structure": {"origin_choice": 2, "cell": {"a": 8.553, "b": 12.073, "c": 25.591}, "sites": [["Tm", "16g", 0.125, 0.125, 0.0422], ["Tm", "16g", 0.125, 0.125, 0.3753], ["Te", "16e", 0.378, 0.125, 0.125], ["Te", "32h", 0.1245, 0.3756, 0.2082]], "relaxed_in": "r²SCAN+rVV10", "starting_structure": "a calculated one from the Materials Project"}, "ground_state": {"method": "r²SCAN+rVV10", "program": "our DFT code", "energy_above_hull_meV_per_atom": 0, "band_gap_eV": 0.81, "band_gap_with_spin_orbit_eV": 0.48, "magnetic_order_without_4f_moments": "none"}, "notes_on_the_results": {"notes": ["The gap with spin–orbit coupling is HSE06's, less the 0.33 eV that the coupling takes from the gap in VASP's r²SCAN on this structure. That is only an estimate, and may be too wide, since VASP's band edges weren't searched for. The least direct gap with it is estimated in the same way. The coupling can't be added in our DFT code, since our PAW files with 4f electrons in the core are only scalar-relativistic.", "The remaining notes are on the crystal's structure and ground state.", "Learned potentials relaxed some other structures of this formula and put them higher, and DFT didn't calculate them, so one may still be lower.", "The ground state's band edges weren't searched for again with spin–orbit coupling, so its gap with that may be too wide."]}, "run_times": {"this_property": ["Our DFT code, HSE06 single point with band energies (20 atoms, 32 k-points, bands at 1 k-point): 3.6 min on 32 vCPUs (AMD EPYC)."]}}